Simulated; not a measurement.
{"formula": "Y3C", "space_group": "Immm", "property": "one free layer's structure and bands, and the energy to peel it off the crystal", "method": {"name": "r²SCAN+rVV10", "program": "dft", "known_error": "Layers with moments or a Hubbard U are all but untested against measurement, and in our tests of r²SCAN+rVV10 on others its exfoliation energies lay within the wide scatter of measurements for three crystals and 35% under the one measurement for a fourth, and of gapless layers only graphene has been compared, whose work function it put 0.3 eV too low."}, "notes": ["Energies are for each Å² that the layer has in the crystal.", "The layer's values leave out spin–orbit coupling.", "The free layer keeps the order of spins that it has within the crystal, though the crystal as a whole is antiferromagnetic, and no other was tried.", "r²SCAN can give a metal moments that the real one lacks, so the layer's may be false, and so may the bands that it has with them.", "The layer was relaxed with about 14 Å of vacuum between its images, keeping its symmetry, and wasn't tested for distortions or unstable vibrations. Its cell is converged to about 0.3% by its stress, with any steps made between relaxations in fixed cells.", "The space group and the ground state are the bulk crystal's, as are the sizes of the errors in the later notes, though their warnings about the method hold for the layer too.", "The remaining notes are on the crystal's structure and ground state.", "r²SCAN+rVV10 can give a metal moments that are too large, or that the real one lacks, and can choose the wrong order."], "caution": "Some of these results are doubtful; see the notes after them.", "structure": {"free_layer": {"layer_group_in_its_standard_setting": "pmmm", "cell": {"a": 3.601, "b": 4.852, "gamma": 90.0}, "columns": ["element", "x", "y", "height_Å", "moment_within_its_sphere_μB"], "atoms": [["Y", 0.5, 0.5, -1.657, 0.1], ["Y", 0.0, 0.0, 0.0, 0.12], ["Y", 0.5, 0.5, 1.657, 0.1], ["C", 0.0, 0.5, 0.0, -0.05]], "relaxed_in": "r²SCAN+rVV10"}, "bulk_crystal": {"cell": {"a": 3.63, "b": 5.02, "c": 11.316}, "sites": [["Y", "2a", 0, 0, 0], ["Y", "4i", 0, 0, 0.3515], ["C", "2d", 0.5, 0, 0.5]], "relaxed_in": "r²SCAN+rVV10", "starting_structure": "a calculated one from the Alexandria database"}}, "values": {"exfoliation_energy_meV_per_Å2": 127.7, "exfoliation_energy_meV_per_atom": 582, "layer_band_gap_eV": 0.0, "layer_states_at_fermi_level_per_eV_per_atom": 0.83, "layer_work_function_eV": 3.01, "layer_magnetic_order": "ferromagnetic", "layer_net_moment_μB_per_formula_unit": 1.41, "layer_thickness_between_outermost_nuclei_Å": 3.31, "layer_strain_when_freed_percent": {"least": -3.4, "greatest": -0.8}, "layer_spacing_in_the_crystal_Å": 5.66, "shortest_contact_between_layers_Å": 3.86}, "ground_state": {"method": "r²SCAN+rVV10", "program": "dft", "energy_above_hull_meV_per_atom": 51, "magnetic_order": "antiferromagnetic"}, "notes_on_the_results": {"notes": ["The shortest contact between the crystal's layers is Y–Y, which may be partly a chemical bond, unlike those in the van der Waals crystals of our tests."]}, "run_times": {"this_property": ["r²SCAN+rVV10 single point, 3 runs (8 atoms, 990 k-points, spin-polarised): 18 to 59 s each on 16 vCPUs (AMD EPYC), summing to 2.1 min.", "r²SCAN+rVV10 single point, 2 runs (4 atoms, spin-polarised, cell with vacuum): 27 s (180 k-points) and 38 s (165 k-points) on 4 vCPUs (AMD EPYC).", "r²SCAN+rVV10 relaxation in a fixed cell, 5 runs (4 atoms, 165 k-points, spin-polarised, cell with vacuum): from 8 s (3 steps) to 19 s (4 steps) on 16 vCPUs (AMD EPYC), summing to 69 s.", "r²SCAN+rVV10 single point with band energies (4 atoms, 180 k-points, bands at 170 k-points, spin-polarised, cell with vacuum): 16 s on 16 vCPUs (AMD EPYC).", "Together these used 60 vCPU-minutes."]}}